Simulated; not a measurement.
{"formula": "La3WO7", "space_group": "P2_1/m", "property": "electric field gradients and quadrupole couplings", "method": {"name": "r²SCAN+U (U = 3 eV on W)", "program": "dft", "known_error": "In our tests on 74 crystals, none a known magnet or with a U, 83 quadrupole couplings lay typically 10% from the measured ones, but small ones can be far off, and in four salts with nearly degenerate d orbitals Fe's Mössbauer splittings were mostly 1.6 to 3 times too large."}, "notes": ["The gradients are for atoms at rest. Vzz is the tensor's principal value of largest size. A coupling is the size of eQVzz/h, for the isotope's tabulated quadrupole moment Q (Stone, IAEA, INDC(NDS)-0833, 2021). A site's number counts its element's sites in the structure's order.", "Spin–orbit coupling is left out, which can move the gradients at and beside W. In our tests it moved some heavy elements' by next to nothing, and Bi's in Bi₂Se₃ by over half.", "We haven't compared a gradient at W with measurement, so the known error doesn't cover it.", "The gradients are those of the magnetic state, whose order, uneven filling of the orbitals or slight distortion can give a site a gradient or an asymmetry that the structure's symmetry forbids. Where it makes a site's atoms differ, the largest is given. An NQR line leaves out the hyperfine field of that order, which would split it.", "The remaining notes are on the crystal's structure and ground state.", "The gap in r²SCAN+U may be too narrow, but a U on Mo or W can also open a gap in a crystal that is really a metal.", "The magnetic orders were compared without spin–orbit coupling, which is strong on W, and can change which is lowest.", "r²SCAN+U can choose the wrong magnetic order, or give one to a crystal that really has none.", "A U can give moments to a compound with one d electron that really has none, as it does the metal SrVO₃, and VO₂, whose ions really pair.", "With a U, an order of the d orbitals can distort a crystal far more than it really does."], "caution": "Some of these results are doubtful; see the notes after them.", "values": {"sites": {"La1": {"Vzz_1e21_V_per_m2": 20.2, "asymmetry": 0.99, "isotope": "139La", "quadrupole_coupling_size_MHz": 101, "highest_NQR_line_MHz": 19.3}, "La2": {"Vzz_1e21_V_per_m2": -20.3, "asymmetry": 0.62, "Vzz_axis": "along c (towards a neighbouring O)", "isotope": "139La", "quadrupole_coupling_size_MHz": 101, "highest_NQR_line_MHz": 20.8}, "La3": {"Vzz_1e21_V_per_m2": 19.5, "asymmetry": 0.79, "Vzz_axis": "at 77° to its shortest bond (to O)", "isotope": "139La", "quadrupole_coupling_size_MHz": 97.1, "highest_NQR_line_MHz": 19.4}, "W": {"Vzz_1e21_V_per_m2": -9.37, "asymmetry": 0.83}, "O1": {"Vzz_1e21_V_per_m2": -1.29, "asymmetry": 0.9, "isotope": "17O", "quadrupole_coupling_size_MHz": 0.797, "highest_NQR_line_MHz": 0.215}, "O2": {"Vzz_1e21_V_per_m2": 4.94, "asymmetry": 0.74, "isotope": "17O", "quadrupole_coupling_size_MHz": 3.06, "highest_NQR_line_MHz": 0.844}, "O3": {"Vzz_1e21_V_per_m2": 1.4, "asymmetry": 0.94, "isotope": "17O", "quadrupole_coupling_size_MHz": 0.866, "highest_NQR_line_MHz": 0.231}, "O4": {"Vzz_1e21_V_per_m2": 0.99, "asymmetry": 0.89, "isotope": "17O", "quadrupole_coupling_size_MHz": 0.613, "highest_NQR_line_MHz": 0.165}, "O5": {"Vzz_1e21_V_per_m2": -3.41, "asymmetry": 0.87, "isotope": "17O", "quadrupole_coupling_size_MHz": 2.11, "highest_NQR_line_MHz": 0.57}}}, "structure": {"cell": {"a": 6.674, "b": 7.773, "c": 6.779, "beta": 111.59}, "sites": [["La", "2a", 0, 0, 0], ["La", "2e", 0.0828, 0.25, 0.5278], ["La", "2e", 0.5269, 0.25, 0.0772], ["W", "2d", 0.5, 0, 0.5], ["O", "2e", 0.1501, 0.25, 0.8885], ["O", "2e", 0.4281, 0.25, 0.4345], ["O", "2e", 0.9023, 0.25, 0.1631], ["O", "4f", 0.2007, 0.538, 0.4503], ["O", "4f", 0.4269, 0.5329, 0.1839]], "relaxed_in": "r²SCAN+U (U = 3 eV on W)", "starting_structure": "a calculated one from the Alexandria database"}, "ground_state": {"method": "r²SCAN+U", "program": "dft", "energy_above_hull_meV_per_atom": 10, "magnetic_order": "antiferromagnetic"}, "notes_on_the_results": {"notes": ["Where the asymmetry is near 1, Vzz's sign and axis say little.", "The remaining notes are on the crystal's structure and ground state.", "The crystal's relaxation began in space group Cmcm with 22 atoms in the primitive cell, and didn't keep that symmetry.", "The lowest calculated mixture of competing phases rests on the fitted energy of W, with which that metal's compounds are usually off by 0.1 eV for each of its atoms, and seldom by over 0.3. Alloys and other metal-rich compounds of W are left out in r²SCAN+U, and one of them might lower the mixture.", "The electrons with a U may settle in several states, and this is the lowest that a search found in this cell."]}, "run_times": {"this_property": ["r²SCAN+U single point with electric field gradients (22 atoms, 120 k-points, spin-polarised): 2.2 min on 16 vCPUs (Intel Xeon)."]}}